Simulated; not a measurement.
{"formula": "SrIn0.5Y1.5O4", "space_group": "Pnma", "property": "random alloy", "of": {"alloy": "Sr(In1-xYx)2O4", "x": 0.75}, "method": {"name": "r²SCAN on a special quasirandom cell of 112 atoms, at 0 K and without the entropy of mixing; the gap is HSE06's without spin–orbit coupling, self-consistent on one k-point, plus what a dense mesh adds in the end members, and with degenerate band edges averaged", "program": "The DFT code, and icet 4.0 for the arrangement", "known_error": "In our tests on crystals other than halides to which it gave 4 to 6 eV, HSE06 missed 14 measured band gaps by 0.4 eV on average, nearly always too narrow, and 28 edges of absorption by as much, either way; in 15 alloys, mostly of tetrahedral semiconductors, its bowing was 0.2 eV off on average."}, "notes": ["The distances are means over each shared site's 6 nearest atoms.", "In is spread evenly over 2 kinds of site, though real atoms may prefer one."], "structure": {"cell": {"a": 10.037, "b": 3.374, "c": 11.822}, "sites": [["Sr", "4c", 0.2468, 0.25, 0.15], [{"In": 0.25, "Y": 0.75}, "4c", 0.0754, 0.25, 0.3881], [{"In": 0.25, "Y": 0.75}, "4c", 0.0779, 0.25, 0.8904], ["O", "4c", 0.077, 0.25, 0.5764], ["O", "4c", 0.2891, 0.25, 0.8276], ["O", "4c", 0.3756, 0.25, 0.5207], ["O", "4c", 0.484, 0.25, 0.2832]], "relaxed_in": "r²SCAN", "starting_structure": "one between the relaxed SrIn2O4 and SrY2O4, both begun in the structure of SrIn2O4, which is a measured one from the Crystallography Open Database"}, "values": {"band_gap_eV": 4.89, "band_gap_with_spin_orbit_eV": 4.89, "gap_type": "direct", "valence_top_at": "Γ", "conduction_bottom_at": "Γ", "end_members_gaps_in_this_structure_eV": {"SrIn2O4": 3.46, "SrY2O4": 5.31}, "mixing_energy_meV_per_atom": 11.6, "interaction_parameter_eV_per_shared_site": 0.217, "formation_energy_eV_per_atom": -3.269, "density_g_per_cm3": 5.68, "volume_Å3_per_atom": 14.3, "volume_above_vegards_law_percent": 0.1, "mean_nearest_neighbour_distances_Å": {"In–O": 2.23, "Y–O": 2.28}}, "ground_state": {"method": "r²SCAN", "program": "dft", "energy_above_hull_meV_per_atom": 12}, "notes_on_the_results": {"notes": ["The bowing is of the gap at Γ, which is 3.52 eV in SrIn2O4 and 5.31 in SrY2O4.", "The structure is the supercell's average, in SrIn2O4's symmetry, and the atoms lie up to 0.11 Å from its sites. A learned potential took the relaxation's first steps, and DFT finished it.", "The formation energy is relative to fcc Sr (ferromagnetic in r²SCAN, unlike the real metal; the moments lower that metal by about 8 meV per Sr atom), hcp Y (ferromagnetic in r²SCAN, unlike the real metal; the moments lower that metal by about 40 meV per Y atom), tetragonal In and O₂ molecules."]}, "run_times": {"this_property": ["r²SCAN single point (28 atoms, 24 k-points, spin-polarised): 6 s on 16 vCPUs (AMD EPYC).", "r²SCAN single point (28 atoms, 108 k-points): 46 s on 4 vCPUs (Intel Xeon Platinum 8259CL).", "r²SCAN relaxation (28 atoms, 24 k-points, 4 steps): 37 s on 4 vCPUs (Intel Xeon Platinum 8175M).", "r²SCAN single point with band energies (28 atoms, 24 k-points, bands at 71 k-points): 15 s on 16 vCPUs (Intel Xeon).", "r²SCAN single point with band energies, 2 runs (28 atoms, 24 k-points): 19 s (bands at 37 k-points) and 28 s (bands at 10 k-points) on 4 vCPUs.", "The learned potential PET-MAD, first guess at the structure, which DFT may not use (28 atoms): 13 s on 4 vCPUs (AMD EPYC).", "r²SCAN single point, 4 runs (28 atoms): from 15 s (32 k-points) to 29 s (20 k-points, spin-polarised) on 4 vCPUs (AMD EPYC), summing to 88 s.", "r²SCAN single point (28 atoms, 96 k-points): 11 s on 16 vCPUs (AMD EPYC).", "r²SCAN relaxation, 4 runs: from 7 s (28 atoms, 12 k-points, 6 steps) to 92 s (112 atoms, 2×2×2 k-mesh, 5 steps) on 16 vCPUs (AMD EPYC), summing to 1.9 min.", "r²SCAN single point with band energies, 2 runs: 15 s (28 atoms, 24 k-points, bands at 66 k-points) and 43 s (112 atoms, 1 k-point, bands at 7 k-points) on 16 vCPUs (AMD EPYC).", "r²SCAN single point with band energies, 3 runs (28 atoms): from 13 s (4 k-points, bands at 5 k-points) to 14 s (24 k-points, bands at 4 k-points) on 4 vCPUs (AMD EPYC), summing to 40 s.", "The learned potential PET-MAD, relaxations of the shaken end members, with the choice of their supercell (112 atoms): 59 s on 4 vCPUs (AMD EPYC).", "HSE06 single point with band energies, 4 runs (28 atoms, bands at 5 k-points): from 23 s (24 k-points) to 49 s (4 k-points) on 16 vCPUs (AMD EPYC), summing to 2.4 min.", "icet and the learned potential PET-MAD, search for a special quasirandom structure, and its relaxation to start DFT from (112 atoms): 61 s on 4 vCPUs (AMD EPYC).", "r²SCAN+SOC single point with band energies, 2 runs (28 atoms, 4 k-points, bands at 5 k-points): 11 to 12 s each on 16 vCPUs (AMD EPYC).", "HSE06 single point with unfolded bands (112 atoms, 1 k-point, bands at 5 k-points): 37 min on 16 vCPUs (AMD EPYC).", "Together these used 12 vCPU-hours.", "Its runs, timed or not, include those on its pure end members."]}}